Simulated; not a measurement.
{"formula": "Gd", "space_group": "Cmme", "property": "magnetic ground state among collinear orders", "method": {"name": "r²SCAN", "program": "dft", "known_error": "On compounds whose moments are Gd's in our tests, it told rightly whether a magnet has a net moment or is an antiferromagnet in 74 of 88, and gave a net moment to 14 of the 68 antiferromagnets. Its competing phases and elements may have used any of our builds. Put on one zero, their energies agreed within 0.13 meV per atom in nine of ten, but about one magnetic run in fifty ended in another state."}, "notes": ["The moments are spins alone, and a site's is that within a sphere whose radius is about 0.4 of its atom's shortest bond.", "r²SCAN can choose the wrong magnetic order in a metal."], "caution": "Some of these results are doubtful; see the notes after them.", "values": {"magnetic_order": "antiferromagnetic", "kind_of_order_is_decided_in_this_method": true, "net_moment_μB_per_formula_unit": 0.0, "site_moments_μB": {"Gd": [7.73, -7.73]}, "list_of_orders": [{"order": "the ground state's order (spins opposed in 1/4 of the Gd–Gd pairs at 3.52 Å and 1/3 at 4.07 Å)", "energy_meV_per_magnetic_atom": -21}, {"order": "parallel spins", "energy_meV_per_magnetic_atom": 0}, {"order": "spins opposed in 3/4 of the Gd–Gd pairs at 3.52 Å and 1/3 at 4.07 Å", "energy_meV_per_magnetic_atom": 13.5}, {"order": "spins opposed in half of the Gd–Gd pairs at 3.52 Å and 1/3 at 4.07 Å", "energy_meV_per_magnetic_atom": 31}, {"order": "spins opposed in all of the Gd–Gd pairs at 3.52 Å and none at 4.07 Å", "energy_meV_per_magnetic_atom": 72}]}, "measured": ["Measured on Gd (α): saturation moment per atom 7.63 μB (near 0 K).", "Measured on Gd (α): saturation moment per atom 7.63 μB (at ~0 K, easy axis 30° to c).", "Measured on Gd (P63/mmc): saturation moment per atom 7.56 μB (extrapolated to 0 K)."], "structure": {"cell": {"a": 3.778, "b": 6.05, "c": 5.962}, "sites": [["Gd", "4g", 0, 0.25, 0.2442]], "relaxed_in": "r²SCAN", "starting_structure": "a calculated one from the Materials Project"}, "ground_state": {"method": "r²SCAN", "program": "dft", "energy_above_hull_meV_per_atom": 96}, "notes_on_the_results": {"notes": ["By their coarse meshes of k-points, the list's energies can be several meV off.", "The crystal's relaxation began in space group Im-3m with 1 atom in the primitive cell, and didn't keep that symmetry.", "Another structure of this formula, a measured one (COD 9010991) in space group P6_3/mmc, lies 96 meV per atom below the crystal.", "Spins are opposed in all of the Gd–Gd pairs at 3.47 Å and in none at 3.57 Å. The spins form (001) layers 3.1 Å apart, two up and two down. In the usual cubic axes of the undistorted crystal, they are (110) layers.", "This is the lowest state found from seven collinear starts. The list's distances and energies, per Gd, are from rougher runs with fewer k-points, on the structure to which parallel spins first relaxed. With the two compared states relaxed and with the full k-points, this state lies 33 meV per Gd below parallel spins. The list leaves out further states, from +53 up.", "Parallel spins gain 13.9 meV per Gd by a distortion that changes the crystal's symmetry, to which an opposed order led, and the comparison allows for that."]}}